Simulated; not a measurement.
{"step": "N2* → 2 N*", "covered_by": "SiCl*, 11 in the cell, or 9.4 a nm²", "face": "CoSi(100)", "about": "Part of a network of reactions for the thermal atomic layer deposition of CoSi on itself. The slab was cut from the crystal at rev-vdW-DF2's lattice (a = 4.419 Å), and is 7.5 Å thick, with its lowest 50% of atoms held and Co and Si outermost. In rev-vdW-DF2 it had the lowest surface energy, by only 1 to 3%, of 29 endings of 6 low-index faces that aren't polar, each in its smallest cell, at chemical potentials midway between those of the film's equilibria with its two neighbouring solids. In rev-vdW-DF2's tests of this slab with Cl, CO and an adatom, a finer k-mesh than the energies' moved an energy of adsorption by up to 0.008 eV (0.5%), a wider cell (where the site was the same) by 0.005 eV (0.3%), and more held layers by 0.01 eV (0.7%), where the percentages are of those energies' mean size. The clean slab has no moment in rev-vdW-DF2, but r²SCAN+rVV10 has a magnetic state that is 20 meV an atom lower, which isn't used.", "method": "Plane-wave PAW DFT in our DFT code. rev-vdW-DF2 made the structures and vibrations, from starts that learned potentials proposed, and r²SCAN+rVV10, optB88-vdW and RPBE are single points on those structures. optB88-vdW is close kin to rev-vdW-DF2, so their agreement shows little. RPBE has no dispersion, so it binds large fragments too weakly, to the slab and to each other. A star marks what is adsorbed. Energies are electronic, with no zero-point energy unless they say so. PET-MAD ran with D3 dispersion. The slab is Co48Si48, with its lowest 48 atoms held, in a cell of 1.17 nm² by 27.5 Å, with a dipole correction. Its k-mesh is 2×2 shifted for structures and 3×3 for energies, which are extrapolated from a Gaussian smearing of 0.2 eV. Each energy had a search for lower electronic states. rev-vdW-DF2's also tested for a magnet, and the other methods have spin only where it found one. In a bond or a structure the slab's atoms are marked (s) and the layer's (l), and z is from the slab's highest atom under the layer alone. Atoms count as bonded within 1.22 times the sum of their covalent radii plus 0.1 Å, and hollows of different stacking aren't told apart. Wavenumbers are with the slab held still, so by the reduced mass the stretch of a bond to one of its atoms is too low, by up to about half where that atom is much the lighter. The layer is held still too, so the stretch of a heavy atom's bond to one of its light atoms can be several times too low. The layer's copies are spectators, and whatever the equation names is added to them. Every structure has that same count, which stay whole on the slab but are arranged anew, and its energy is taken against the layer alone, as its own search arranged it, which needn't be the lowest way. What is added can squeeze the spectators into the rest of a small cell, which can cost more than on a wide face at this coverage. Only a metal atom that is added, bare or in a complex, may bond to spectators, and not if one of its ligands is their like. Any other bond to one counts as another species, and so as another step. Whether such a layer would form, or last at a process's temperature, isn't tested here. Each reactant and product is at its lowest found, in a cell of its own with the whole layer.", "the_layer_alone_in_rev-vdW-DF2": {"copies_by_their_bonds": {"Si to 2 Co and 3 Si": 5, "Si to 1 Co and 1 Si": 4, "Si to 3 Co and 2 Si": 1, "Si to 1 Co and 2 Si": 1}, "contacts_of_bonding_length_between_copies": {"Si–Si": 8}}, "search": "The learned potential PET-MAD began 36 scans and 80 guesses with the bonds half made, tried tops in 64 further arrangements of the spectators, and refined the lowest.", "known_errors": ["Against 15 barriers of small molecules on Ru, Rh, Ir and NiAl, derived from measurements (three are those of functionals that match molecular beams, one of them RPBE), the mean absolute error was 0.41 eV (46% of the mean size) in rev-vdW-DF2, 0.50 (55%) in r²SCAN+rVV10, 0.35 (39%) in optB88-vdW and 0.16 (18%) in RPBE. On average rev-vdW-DF2 put the 7 from the gas 0.56 eV (77%) too low, the 5 splittings on the surface 0.29 eV (31%) too low and the 3 recombinations 0.28 eV (22%) too high. In rev-vdW-DF2, 29 differences between them of over 0.2 eV (0.87 on average) were 58% off, and 86% had the right sign. So rev-vdW-DF2 missed our pass mark (0.2 eV and 25%, with differences under 50% off and 85% right in sign). RPBE met it. Trends between faces are barely tested. No measured case had a halogen, a precursor or a large ligand, or was on Mo or a silicide.", "That check is of clean faces. Among spectators only two values were checked, water's binding among O on Ru and CO's barrier to burning among O on Rh (with 0.44 of a layer, against the measured 0.5), and the mean absolute error was 0.18 eV (20% of the mean size) in rev-vdW-DF2, 0.33 (37%) in r²SCAN+rVV10, 0.18 (21%) in optB88-vdW and 0.27 (30%) in RPBE. These are too few for a pass.", "A lower arrangement may exist. A fragment that is no step's reactant has seldom had such a start.", "Of 161 random states and tops on covered faces, a search twice as long from another seed found one lower by over 0.1 eV for 29 (18%), by 1.12 eV at most, and only a higher one for 25. It found one for 1 of the 2 that had none.", "In 14 random cases with no spin in the narrower cells, VASP's r²SCAN+rVV10 gave the saddles' heights over their two ends within 0.008 eV of this program's on average (1.0% of their mean size), and 0.04 eV at worst."], "outcome": "Its barrier is unknown, which doesn't show that the step is slow. The search with the potential found no path from these reactants to these products. That may mean that the layer leaves it no room or reacts with it, or only that the search failed.", "reaction_energy_eV": {"covered": {"rev-vdW-DF2": 1.34, "r²SCAN+rVV10": 1.23, "optB88-vdW": 1.31, "RPBE": 2.69, "range": "1.46 eV, 89% of their mean size (0.11 eV without RPBE)", "signs": "agree"}, "clean": {"rev-vdW-DF2": 0.89, "r²SCAN+rVV10": 0.66, "optB88-vdW": 0.81, "RPBE": 1.34}}, "notes": ["N2* is bound differently on the clean face (N to 1 Co), so the two faces' values are of unlike states."], "notes_on_the_results": {"doubts": ["N* on the clean face has a moment, but r²SCAN+rVV10 would make the whole slab a magnet. So that method ran without spin, and its energy includes rev-vdW-DF2's change with spin, of -0.01 eV."]}, "run_times": ["a search for a fragment's layers with the learned potential PET-MAD (132 atoms): 4,840 s on 16 vCPUs (AMD EPYC).", "anneals by molecular dynamics, and relaxations with a learned potential, and not DFT (118 atoms): 111 s on one shared H100.", "relaxations with a learned potential, and not DFT (118 atoms): 2 s on one shared H100.", "rev-vdW-DF2 relaxation of a slab in our DFT code, 4 runs (118 atoms): 95 to 166 s each on 16 vCPUs (AMD EPYC).", "rev-vdW-DF2 single point on a slab in our DFT code, with a search for lower electronic states (118 atoms): 501 s on 16 vCPUs (AMD EPYC).", "a search for a fragment's poses with the learned potential PET-MAD (98 atoms): 240 s on 16 vCPUs (AMD EPYC).", "a search for a step's saddles with the learned potential PET-MAD, 2 runs (98 to 120 atoms): 1,588 to 2,984 s each on 16 vCPUs (AMD EPYC, Intel Xeon).", "a search for a fragment's poses among spectators with the learned potential PET-MAD (120 atoms): 647 s on 16 vCPUs (AMD EPYC)."]}